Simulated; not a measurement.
{"material": "amorphous Sc₀.₈Zr₀.₂O₁.₆ on GaN", "family": "amorphous insulators on GaN and silicon carbide", "design": {"channel": "GaN", "host": "Sc", "guest": "Zr", "share": 0.2, "nitrogen": 0}, "what": "one periodic stack of amorphous Sc₀.₈Zr₀.₂O₁.₆ and GaN(0001), with two interfaces", "formula": "Ga120Sc32Zr8H18N120O73", "method": "Quenched from the melt with the learned potential PET-MAD, and partly relaxed in r²SCAN with the channel's inner planes held. The barriers use this stack's line-up, HSE06 edges for the channel, and dielectric-dependent PBE0 edges for the vibrating glass. The channel is two mirrored halves, whose backs are capped with hydrogen and face each other across a gap.", "check_against_measurements": {"summary": "Barriers for holes were compared with 18 photoemission values from three groups, mostly of simple oxides on GaN. A change of insulator within one group's values was 0.63 eV off, against 1.03 eV for predicting no change, but among the metal oxides alone it was hardly better than predicting no change. Barriers for electrons failed the same check (1.6 eV off, no better than no change), and oxynitrides, the interface's own dipole and the other properties are unchecked.", "properties": {"barrier for holes": {"bar": "missed, with an error in a change of 0.63 eV, where 0.5 was allowed and predicting no change gives 1.03", "least_change_taken_as_resolved": "0.65 eV"}}, "failed": {"barrier for electrons": "an error in a change of 1.63 eV, against a bar of 0.50 and 1.60 for predicting no change"}}, "known_limit": "Against 12 measured cases on GaN and SiC, ten of this method's conduction edges were within about 0.8 eV, as often high as low. MgO's was about 3 eV too low, and that of an oxide of Al and Ti 1.5 eV too high. So a change in the barrier for electrons between insulators was no better than predicting none.", "caveats": ["By our own rule, a cell is partly crystallised if its cations' strongest Bragg peak is over half a perfect crystal's. Glassy ones have 0.15 to 0.4 of it, and some lie between.", "The hybrid's gaps of these glasses can miss those of real films by about 2 eV either way. Silica's is 9.9 eV against a measured 8.9 (Afanas'ev and Stesmans, 2000), and MgO's barriers on GaN are 2.3 eV for holes and 0.1 for electrons, against a measured 1.2 and 2.8 (Supardan and colleagues, 2019)."], "quench_ps": 13.8, "partly_crystallised": false, "strongest_bragg_peak_of_the_cations": 0.43, "barriers_ev": {"electrons": 1.738, "holes": 0.855}, "r2scan_gap_at_one_k_point_ev": 2.395, "largest_force_left_ev_angstrom": 0.383, "structure_from_learned_potential": {"lattice_angstrom": [[9.567, 5.524, 0.0], [-9.567, 5.524, 0.0], [0.0, 0.0, 44.36]], "sites_fractional": [["Ga", 0.0027, 0.4987, 0.6324], ["Ga", 0.1663, 0.8323, 0.6324], ["Ga", 0.0004, 0.999, 0.6331], ["Ga", 0.1677, 0.3323, 0.6331], ["Ga", 0.3339, 0.6648, 0.6315], ["Ga", 0.3323, 0.1643, 0.633], ["Ga", 0.4986, 0.4985, 0.6324], ["Ga", 0.6666, 0.8326, 0.6324], ["Ga", 0.5003, 0.9988, 0.6323], ["Ga", 0.6651, 0.3296, 0.631], ["Ga", 0.8325, 0.6655, 0.6321], ["Ga", 0.8335, 0.1658, 0.6335], ["N", 0.1674, 0.6665, 0.618], ["N", 0.3336, 0.9993, 0.6182], ["N", 0.1667, 0.1642, 0.6183], ["N", 0.3317, 0.4979, 0.6176], ["N", 0.5009, 0.8329, 0.6179], ["N", 0.4983, 0.3312, 0.6183], ["N", 0.6659, 0.6655, 0.6182], ["N", 0.834, 0.9989, 0.6185], ["N", 0.6677, 0.1646, 0.6178], ["N", 0.8331, 0.4986, 0.6183], ["N", 0.9995, 0.8322, 0.6183], ["N", 0.0004, 0.331, 0.6185], ["Ga", 0.1668, 0.6667, 0.574], ["Ga", 0.3335, 0.0002, 0.5741], ["Ga", 0.1667, 0.1663, 0.5743], ["Ga", 0.3328, 0.4995, 0.5739], ["Ga", 0.5004, 0.8335, 0.5739], ["Ga", 0.4994, 0.333, 0.574], ["Ga", 0.6665, 0.6665, 0.574], ["Ga", 0.8336, 0.0, 0.5743], ["Ga", 0.6671, 0.1662, 0.5739], ["Ga", 0.8335, 0.5, 0.574], ["Ga", 0.0, 0.8335, 0.5741], ["Ga", 0.0001, 0.3328, 0.5743], ["N", 0.0, 0.5, 0.5595], ["N", 0.1667, 0.8333, 0.5595], ["N", 0.0, 0.0, 0.5595], ["N", 0.1667, 0.3333, 0.5595], ["N", 0.3333, 0.6667, 0.5595], ["N", 0.3333, 0.1667, 0.5595], ["N", 0.5, 0.5, 0.5595], ["N", 0.6667, 0.8333, 0.5595], ["N", 0.5, 0.0, 0.5595], ["N", 0.6667, 0.3333, 0.5595], ["N", 0.8333, 0.6667, 0.5595], ["N", 0.8333, 0.1667, 0.5595], ["Ga", 0.0, 0.5, 0.5154], ["Ga", 0.1667, 0.8333, 0.5154], ["Ga", 0.0, 0.0, 0.5154], ["Ga", 0.1667, 0.3333, 0.5154], ["Ga", 0.3333, 0.6667, 0.5154], ["Ga", 0.3333, 0.1667, 0.5154], ["Ga", 0.5, 0.5, 0.5154], ["Ga", 0.6667, 0.8333, 0.5154], ["Ga", 0.5, 0.0, 0.5154], ["Ga", 0.6667, 0.3333, 0.5154], ["Ga", 0.8333, 0.6667, 0.5154], ["Ga", 0.8333, 0.1667, 0.5154], ["N", 0.1667, 0.6667, 0.501], ["N", 0.3333, 1.0, 0.501], ["N", 0.1667, 0.1667, 0.501], ["N", 0.3333, 0.5, 0.501], ["N", 0.5, 0.8333, 0.501], ["N", 0.5, 0.3333, 0.501], ["N", 0.6667, 0.6667, 0.501], ["N", 0.8333, 1.0, 0.501], ["N", 0.6667, 0.1667, 0.501], ["N", 0.8333, 0.5, 0.501], ["N", 0.0, 0.8333, 0.501], ["N", 1.0, 0.3333, 0.501], ["Ga", 0.1667, 0.6667, 0.4569], ["Ga", 0.3333, 1.0, 0.4569], ["Ga", 0.1667, 0.1667, 0.4569], ["Ga", 0.3333, 0.5, 0.4569], ["Ga", 0.5, 0.8333, 0.4569], ["Ga", 0.5, 0.3333, 0.4569], ["Ga", 0.6667, 0.6667, 0.4569], ["Ga", 0.8333, 1.0, 0.4569], ["Ga", 0.6667, 0.1667, 0.4569], ["Ga", 0.8333, 0.5, 0.4569], ["Ga", 0.0, 0.8333, 0.4569], ["Ga", 1.0, 0.3333, 0.4569], ["N", 0.0, 0.5, 0.4424], ["N", 0.1667, 0.8333, 0.4424], ["N", 0.0, 0.0, 0.4424], ["N", 0.1667, 0.3333, 0.4424], ["N", 0.3333, 0.6667, 0.4424], ["N", 0.3333, 0.1667, 0.4424], ["N", 0.5, 0.5, 0.4424], ["N", 0.6667, 0.8333, 0.4424], ["N", 0.5, 0.0, 0.4424], ["N", 0.6667, 0.3333, 0.4424], ["N", 0.8333, 0.6667, 0.4424], ["N", 0.8333, 0.1667, 0.4424], ["Ga", 0.0, 0.5, 0.3983], ["Ga", 0.1667, 0.8333, 0.3983], ["Ga", 0.0, 0.0, 0.3983], ["Ga", 0.1667, 0.3333, 0.3983], ["Ga", 0.3333, 0.6667, 0.3983], ["Ga", 0.3333, 0.1667, 0.3983], ["Ga", 0.5, 0.5, 0.3983], ["Ga", 0.6667, 0.8333, 0.3983], ["Ga", 0.5, 0.0, 0.3983], ["Ga", 0.6667, 0.3333, 0.3983], ["Ga", 0.8333, 0.6667, 0.3983], ["Ga", 0.8333, 0.1667, 0.3983], ["N", 0.1667, 0.6667, 0.3839], ["N", 0.3333, 1.0, 0.3839], ["N", 0.1667, 0.1667, 0.3839], ["N", 0.3333, 0.5, 0.3839], ["N", 0.5, 0.8333, 0.3839], ["N", 0.5, 0.3333, 0.3839], ["N", 0.6667, 0.6667, 0.3839], ["N", 0.8333, 1.0, 0.3839], ["N", 0.6667, 0.1667, 0.3839], ["N", 0.8333, 0.5, 0.3839], ["N", 0.0, 0.8333, 0.3839], ["N", 1.0, 0.3333, 0.3839], ["H", 0.3333, 1.0, 0.3609], ["H", 0.1667, 0.1667, 0.3609], ["H", 0.3333, 0.5, 0.3609], ["H", 0.5, 0.8333, 0.3609], ["H", 0.6667, 0.6667, 0.3609], ["H", 0.6667, 0.1667, 0.3609], ["H", 0.8333, 0.5, 0.3609], ["H", 0.0, 0.8333, 0.3609], ["H", 1.0, 0.3333, 0.3609], ["Ga", 0.0089, 0.5038, 0.9999], ["Ga", 0.1708, 0.8381, 0.0], ["Ga", 0.0026, 0.0012, 0.0003], ["Ga", 0.1736, 0.3382, 0.9991], ["Ga", 0.339, 0.6735, 0.9993], ["Ga", 0.3361, 0.1706, 0.0004], ["Ga", 0.504, 0.5102, 0.0018], ["Ga", 0.6698, 0.8373, 1.0], ["Ga", 0.5017, 0.0025, 0.9989], ["Ga", 0.6706, 0.3365, 0.0074], ["Ga", 0.8347, 0.6701, 0.9991], ["Ga", 0.8427, 0.1708, 0.9997], ["N", 0.1716, 0.6725, 0.0147], ["N", 0.3376, 0.0055, 0.0143], ["N", 0.1701, 0.1698, 0.0142], ["N", 0.3354, 0.5058, 0.0149], ["N", 0.5048, 0.8396, 0.0147], ["N", 0.5035, 0.3389, 0.0146], ["N", 0.6716, 0.6724, 0.0152], ["N", 0.8359, 0.0022, 0.0149], ["N", 0.6714, 0.1687, 0.0136], ["N", 0.8389, 0.5036, 0.0137], ["N", 0.0024, 0.8335, 0.0147], ["N", 0.0068, 0.3371, 0.0148], ["Ga", 0.168, 0.6678, 0.0584], ["Ga", 0.3337, 0.0002, 0.0584], ["Ga", 0.1665, 0.167, 0.0583], ["Ga", 0.3326, 0.5008, 0.0586], ["Ga", 0.5005, 0.8335, 0.0583], ["Ga", 0.4988, 0.3338, 0.0595], ["Ga", 0.6679, 0.6682, 0.0588], ["Ga", 0.8336, 0.9998, 0.0585], ["Ga", 0.6672, 0.1645, 0.0589], ["Ga", 0.8364, 0.5028, 0.059], ["Ga", 0.0006, 0.8335, 0.0584], ["Ga", 0.0013, 0.3337, 0.0584], ["N", 0.0, 0.5, 0.073], ["N", 0.1667, 0.8333, 0.073], ["N", 0.0, 0.0, 0.073], ["N", 0.1667, 0.3333, 0.073], ["N", 0.3333, 0.6667, 0.073], ["N", 0.3333, 0.1667, 0.073], ["N", 0.5, 0.5, 0.073], ["N", 0.6667, 0.8333, 0.073], ["N", 0.5, 0.0, 0.073], ["N", 0.6667, 0.3333, 0.073], ["N", 0.8333, 0.6667, 0.073], ["N", 0.8333, 0.1667, 0.073], ["Ga", 0.0, 0.5, 0.1171], ["Ga", 0.1667, 0.8333, 0.1171], ["Ga", 0.0, 0.0, 0.1171], ["Ga", 0.1667, 0.3333, 0.1171], ["Ga", 0.3333, 0.6667, 0.1171], ["Ga", 0.3333, 0.1667, 0.1171], ["Ga", 0.5, 0.5, 0.1171], ["Ga", 0.6667, 0.8333, 0.1171], ["Ga", 0.5, 0.0, 0.1171], ["Ga", 0.6667, 0.3333, 0.1171], ["Ga", 0.8333, 0.6667, 0.1171], ["Ga", 0.8333, 0.1667, 0.1171], ["N", 0.1667, 0.6667, 0.1315], ["N", 0.3333, 1.0, 0.1315], ["N", 0.1667, 0.1667, 0.1315], ["N", 0.3333, 0.5, 0.1315], ["N", 0.5, 0.8333, 0.1315], ["N", 0.5, 0.3333, 0.1315], ["N", 0.6667, 0.6667, 0.1315], ["N", 0.8333, 1.0, 0.1315], ["N", 0.6667, 0.1667, 0.1315], ["N", 0.8333, 0.5, 0.1315], ["N", 0.0, 0.8333, 0.1315], ["N", 1.0, 0.3333, 0.1315], ["Ga", 0.1667, 0.6667, 0.1756], ["Ga", 0.3333, 1.0, 0.1756], ["Ga", 0.1667, 0.1667, 0.1756], ["Ga", 0.3333, 0.5, 0.1756], ["Ga", 0.5, 0.8333, 0.1756], ["Ga", 0.5, 0.3333, 0.1756], ["Ga", 0.6667, 0.6667, 0.1756], ["Ga", 0.8333, 1.0, 0.1756], ["Ga", 0.6667, 0.1667, 0.1756], ["Ga", 0.8333, 0.5, 0.1756], ["Ga", 0.0, 0.8333, 0.1756], ["Ga", 1.0, 0.3333, 0.1756], ["N", 0.0, 0.5, 0.1901], ["N", 0.1667, 0.8333, 0.1901], ["N", 0.0, 0.0, 0.1901], ["N", 0.1667, 0.3333, 0.1901], ["N", 0.3333, 0.6667, 0.1901], ["N", 0.3333, 0.1667, 0.1901], ["N", 0.5, 0.5, 0.1901], ["N", 0.6667, 0.8333, 0.1901], ["N", 0.5, 0.0, 0.1901], ["N", 0.6667, 0.3333, 0.1901], ["N", 0.8333, 0.6667, 0.1901], ["N", 0.8333, 0.1667, 0.1901], ["Ga", 0.0, 0.5, 0.2342], ["Ga", 0.1667, 0.8333, 0.2342], ["Ga", 0.0, 0.0, 0.2342], ["Ga", 0.1667, 0.3333, 0.2342], ["Ga", 0.3333, 0.6667, 0.2342], ["Ga", 0.3333, 0.1667, 0.2342], ["Ga", 0.5, 0.5, 0.2342], ["Ga", 0.6667, 0.8333, 0.2342], ["Ga", 0.5, 0.0, 0.2342], ["Ga", 0.6667, 0.3333, 0.2342], ["Ga", 0.8333, 0.6667, 0.2342], ["Ga", 0.8333, 0.1667, 0.2342], ["N", 0.1667, 0.6667, 0.2486], ["N", 0.3333, 1.0, 0.2486], ["N", 0.1667, 0.1667, 0.2486], ["N", 0.3333, 0.5, 0.2486], ["N", 0.5, 0.8333, 0.2486], ["N", 0.5, 0.3333, 0.2486], ["N", 0.6667, 0.6667, 0.2486], ["N", 0.8333, 1.0, 0.2486], ["N", 0.6667, 0.1667, 0.2486], ["N", 0.8333, 0.5, 0.2486], ["N", 0.0, 0.8333, 0.2486], ["N", 1.0, 0.3333, 0.2486], ["H", 0.3333, 1.0, 0.2716], ["H", 0.1667, 0.1667, 0.2716], ["H", 0.3333, 0.5, 0.2716], ["H", 0.5, 0.8333, 0.2716], ["H", 0.6667, 0.6667, 0.2716], ["H", 0.6667, 0.1667, 0.2716], ["H", 0.8333, 0.5, 0.2716], ["H", 0.0, 0.8333, 0.2716], ["H", 1.0, 0.3333, 0.2716], ["O", 0.3396, 0.8234, 0.7894], ["O", 0.0215, 0.919, 0.8578], ["Sc", 0.1087, 0.1254, 0.8772], ["Sc", 0.5027, 0.1668, 0.6984], ["O", 0.9213, 0.0989, 0.8471], ["Sc", 0.5266, 0.3807, 0.8667], ["O", 0.689, 0.9944, 0.9045], ["O", 0.8325, 0.8283, 0.9121], ["O", 0.1632, 0.6537, 0.7322], ["O", 0.6211, 0.1291, 0.7298], ["O", 0.4811, 0.217, 0.8385], ["Sc", 0.3358, 0.3346, 0.7004], ["O", 0.5597, 0.4725, 0.9082], ["O", 0.8321, 0.15, 0.6753], ["O", 0.287, 0.2741, 0.784], ["O", 0.0414, 0.5063, 0.9596], ["O", 0.0003, 0.9917, 0.6756], ["O", 0.6732, 0.6918, 0.7276], ["O", 0.6651, 0.8405, 0.9578], ["Sc", 0.9269, 0.9261, 0.8208], ["O", 0.2936, 0.9465, 0.8426], ["O", 0.2145, 0.1981, 0.8386], ["O", 0.202, 0.3453, 0.9575], ["O", 0.1683, 0.3123, 0.6744], ["O", 0.3273, 0.9708, 0.7242], ["Sc", 0.8356, 0.8226, 0.6993], ["O", 0.1632, 0.1553, 0.7234], ["Sc", 0.662, 0.6611, 0.9301], ["Sc", 0.4825, 0.0643, 0.861], ["Sc", 0.4738, 0.7497, 0.8012], ["O", 0.3491, 0.8709, 0.9053], ["O", 0.7168, 0.4985, 0.8452], ["O", 0.9855, 0.1606, 0.9058], ["Sc", 0.8288, 0.1713, 0.8796], ["Zr", 0.8527, 0.1733, 0.8111], ["O", 0.3864, 0.4979, 0.7281], ["O", 0.4553, 0.4943, 0.8417], ["O", 0.4638, 0.1304, 0.7793], ["Sc", 0.6553, 0.3069, 0.7584], ["Sc", 0.5124, 0.8546, 0.9322], ["O", 0.2729, 0.5607, 0.7905], ["O", 0.1695, 0.9953, 0.9061], ["Zr", 0.465, 0.9692, 0.7591], ["Sc", 0.021, 0.7765, 0.7692], ["O", 0.9006, 0.0353, 0.7858], ["Sc", 0.1982, 0.6619, 0.8181], ["Sc", 0.0032, 0.1809, 0.6997], ["O", 0.829, 0.6594, 0.6746], ["O", 0.3444, 0.6733, 0.6733], ["Sc", 0.8365, 0.4566, 0.8165], ["Zr", 0.2861, 0.7808, 0.7014], ["Sc", 0.2486, 0.3873, 0.8172], ["Zr", 0.3741, 0.3594, 0.9343], ["Zr", 0.3539, 0.0334, 0.9293], ["Zr", 0.1339, 0.8391, 0.8718], ["Sc", 0.1611, 0.9893, 0.7026], ["Sc", 0.7408, 0.8553, 0.7625], ["Sc", 0.6241, 0.8568, 0.8661], ["O", 0.0417, 0.3034, 0.7372], ["Sc", 0.4958, 0.6588, 0.6989], ["O", 0.1858, 0.5318, 0.9061], ["Sc", 0.029, 0.4964, 0.8757], ["O", 0.4301, 0.7459, 0.8457], ["O", 0.4951, 0.0101, 0.9573], ["O", 0.0446, 0.6952, 0.9063], ["O", 0.5146, 0.3281, 0.7267], ["O", 0.8204, 0.9815, 0.7242], ["O", 0.9971, 0.8402, 0.7285], ["O", 0.175, 0.8415, 0.6742], ["O", 0.3589, 0.1914, 0.9582], ["O", 0.0243, 0.5905, 0.7892], ["O", 0.5696, 0.6587, 0.7822], ["Sc", 0.6608, 0.607, 0.8167], ["O", 0.8752, 0.1763, 0.9594], ["O", 0.2877, 0.3363, 0.8936], ["O", 0.991, 0.9797, 0.9596], ["O", 0.8223, 0.6663, 0.9579], ["O", 0.8882, 0.3376, 0.8438], ["O", 0.3539, 0.7097, 0.9586], ["O", 0.5082, 0.0065, 0.674], ["O", 0.8989, 0.3466, 0.9033], ["O", 0.481, 0.8318, 0.7228], ["O", 0.8519, 0.7584, 0.7901], ["O", 0.6568, 0.0559, 0.8484], ["Zr", 0.3107, 0.1247, 0.8088], ["O", 0.7161, 0.8035, 0.8343], ["Sc", 0.0917, 0.1846, 0.7643], ["Sc", 0.5482, 0.51, 0.7511], ["O", 0.474, 0.1706, 0.898], ["O", 0.6582, 0.4626, 0.7843], ["O", 0.9955, 0.4982, 0.6737], ["O", 0.0517, 0.3037, 0.7967], ["O", 0.3347, 0.161, 0.6759], ["Sc", 0.847, 0.0015, 0.9343], ["Sc", 0.1011, 0.4887, 0.7589], ["Sc", 0.9881, 0.8223, 0.9348], ["O", 0.6665, 0.8291, 0.6749], ["O", 0.6181, 0.932, 0.7796], ["O", 0.5199, 0.7101, 0.9016], ["O", 0.6663, 0.324, 0.6733], ["O", 0.7744, 0.2833, 0.7905], ["O", 0.4795, 0.4968, 0.6734], ["Sc", 0.0287, 0.3394, 0.9345], ["O", 0.1757, 0.8477, 0.958], ["Zr", 0.8344, 0.4897, 0.6927], ["O", 0.1232, 0.96, 0.7926], ["Sc", 0.1808, 0.6745, 0.935], ["Sc", 0.3501, 0.5569, 0.8766], ["Sc", 0.6663, 0.0011, 0.6999], ["O", 0.5032, 0.5247, 0.9608], ["O", 0.1853, 0.4961, 0.8475], ["O", 0.0517, 0.6542, 0.8472], ["O", 0.8295, 0.4544, 0.7351]]}, "structure_after_r2scan": {"lattice_angstrom": [[9.567, 5.524, 0.0], [-9.567, 5.524, 0.0], [0.0, 0.0, 44.36]], "sites_fractional": [["Ga", 0.0018, 0.4985, 0.6313], ["Ga", 0.1623, 0.8288, 0.6325], ["Ga", 0.9959, 0.9946, 0.6334], ["Ga", 0.1637, 0.3286, 0.6336], ["Ga", 0.3287, 0.6612, 0.6319], ["Ga", 0.3283, 0.1607, 0.6336], ["Ga", 0.4934, 0.4949, 0.633], ["Ga", 0.6609, 0.8285, 0.6328], ["Ga", 0.4976, 0.998, 0.6315], ["Ga", 0.6657, 0.3308, 0.6306], ["Ga", 0.8292, 0.6635, 0.632], ["Ga", 0.8276, 0.1612, 0.6334], ["N", 0.1655, 0.6656, 0.6173], ["N", 0.3295, 0.9965, 0.6182], ["N", 0.163, 0.1607, 0.6186], ["N", 0.3276, 0.4947, 0.6177], ["N", 0.4961, 0.8297, 0.618], ["N", 0.4958, 0.3285, 0.6187], ["N", 0.6617, 0.6621, 0.6184], ["N", 0.8296, 0.9947, 0.6185], ["N", 0.6657, 0.1648, 0.6172], ["N", 0.8328, 0.4986, 0.6177], ["N", 0.9962, 0.8294, 0.6182], ["N", 0.9963, 0.3281, 0.6188], ["Ga", 0.1669, 0.667, 0.5738], ["Ga", 0.3329, 0.9999, 0.5742], ["Ga", 0.1663, 0.166, 0.5745], ["Ga", 0.3323, 0.4991, 0.5741], ["Ga", 0.4997, 0.8329, 0.5741], ["Ga", 0.4989, 0.3326, 0.5743], ["Ga", 0.6658, 0.6662, 0.5743], ["Ga", 0.8331, 0.9994, 0.5745], ["Ga", 0.6671, 0.1663, 0.5737], ["Ga", 0.8334, 0.5001, 0.5738], ["Ga", 0.9998, 0.8333, 0.5742], ["Ga", 0.9997, 0.3322, 0.5745], ["N", 0.0, 0.5, 0.5595], ["N", 0.1667, 0.8333, 0.5595], ["N", 0.0, 0.0, 0.5595], ["N", 0.1667, 0.3333, 0.5595], ["N", 0.3333, 0.6667, 0.5595], ["N", 0.3333, 0.1667, 0.5595], ["N", 0.5, 0.5, 0.5595], ["N", 0.6667, 0.8333, 0.5595], ["N", 0.5, 0.0, 0.5595], ["N", 0.6667, 0.3333, 0.5595], ["N", 0.8333, 0.6667, 0.5595], ["N", 0.8333, 0.1667, 0.5595], ["Ga", 0.0, 0.5, 0.5154], ["Ga", 0.1667, 0.8333, 0.5154], ["Ga", 0.0, 0.0, 0.5154], ["Ga", 0.1667, 0.3333, 0.5154], ["Ga", 0.3333, 0.6667, 0.5154], ["Ga", 0.3333, 0.1667, 0.5154], ["Ga", 0.5, 0.5, 0.5154], ["Ga", 0.6667, 0.8333, 0.5154], ["Ga", 0.5, 0.0, 0.5154], ["Ga", 0.6667, 0.3333, 0.5154], ["Ga", 0.8333, 0.6667, 0.5154], ["Ga", 0.8333, 0.1667, 0.5154], ["N", 0.1667, 0.6667, 0.501], ["N", 0.3333, 1.0, 0.501], ["N", 0.1667, 0.1667, 0.501], ["N", 0.3333, 0.5, 0.501], ["N", 0.5, 0.8333, 0.501], ["N", 0.5, 0.3333, 0.501], ["N", 0.6667, 0.6667, 0.501], ["N", 0.8333, 1.0, 0.501], ["N", 0.6667, 0.1667, 0.501], ["N", 0.8333, 0.5, 0.501], ["N", 0.0, 0.8333, 0.501], ["N", 1.0, 0.3333, 0.501], ["Ga", 0.1667, 0.6667, 0.4569], ["Ga", 0.3333, 1.0, 0.4569], ["Ga", 0.1667, 0.1667, 0.4569], ["Ga", 0.3333, 0.5, 0.4569], ["Ga", 0.5, 0.8333, 0.4569], ["Ga", 0.5, 0.3333, 0.4569], ["Ga", 0.6667, 0.6667, 0.4569], ["Ga", 0.8333, 1.0, 0.4569], ["Ga", 0.6667, 0.1667, 0.4569], ["Ga", 0.8333, 0.5, 0.4569], ["Ga", 0.0, 0.8333, 0.4569], ["Ga", 1.0, 0.3333, 0.4569], ["N", 0.0, 0.5, 0.4424], ["N", 0.1667, 0.8333, 0.4424], ["N", 0.0, 0.0, 0.4424], ["N", 0.1667, 0.3333, 0.4424], ["N", 0.3333, 0.6667, 0.4424], ["N", 0.3333, 0.1667, 0.4424], ["N", 0.5, 0.5, 0.4424], ["N", 0.6667, 0.8333, 0.4424], ["N", 0.5, 0.0, 0.4424], ["N", 0.6667, 0.3333, 0.4424], ["N", 0.8333, 0.6667, 0.4424], ["N", 0.8333, 0.1667, 0.4424], ["Ga", 0.0, 0.5, 0.3983], ["Ga", 0.1667, 0.8333, 0.3983], ["Ga", 0.0, 0.0, 0.3983], ["Ga", 0.1667, 0.3333, 0.3983], ["Ga", 0.3333, 0.6667, 0.3983], ["Ga", 0.3333, 0.1667, 0.3983], ["Ga", 0.5, 0.5, 0.3983], ["Ga", 0.6667, 0.8333, 0.3983], ["Ga", 0.5, 0.0, 0.3983], ["Ga", 0.6667, 0.3333, 0.3983], ["Ga", 0.8333, 0.6667, 0.3983], ["Ga", 0.8333, 0.1667, 0.3983], ["N", 0.1667, 0.6667, 0.3839], ["N", 0.3333, 1.0, 0.3839], ["N", 0.1667, 0.1667, 0.3839], ["N", 0.3333, 0.5, 0.3839], ["N", 0.5, 0.8333, 0.3839], ["N", 0.5, 0.3333, 0.3839], ["N", 0.6667, 0.6667, 0.3839], ["N", 0.8333, 1.0, 0.3839], ["N", 0.6667, 0.1667, 0.3839], ["N", 0.8333, 0.5, 0.3839], ["N", 0.0, 0.8333, 0.3839], ["N", 1.0, 0.3333, 0.3839], ["H", 0.3333, 1.0, 0.3609], ["H", 0.1667, 0.1667, 0.3609], ["H", 0.3333, 0.5, 0.3609], ["H", 0.5, 0.8333, 0.3609], ["H", 0.6667, 0.6667, 0.3609], ["H", 0.6667, 0.1667, 0.3609], ["H", 0.8333, 0.5, 0.3609], ["H", 0.0, 0.8333, 0.3609], ["H", 1.0, 0.3333, 0.3609], ["Ga", 0.009, 0.5039, 0.9995], ["Ga", 0.1702, 0.8386, 0.9994], ["Ga", 0.0027, 0.0012, 0.9996], ["Ga", 0.1741, 0.339, 0.9991], ["Ga", 0.3387, 0.6742, 0.9991], ["Ga", 0.3366, 0.1709, 0.9999], ["Ga", 0.5048, 0.5112, 0.0016], ["Ga", 0.67, 0.8383, 0.9997], ["Ga", 0.502, 0.0031, 0.9985], ["Ga", 0.6709, 0.3373, 0.0068], ["Ga", 0.8355, 0.6713, 0.9981], ["Ga", 0.8437, 0.172, 0.9993], ["N", 0.1716, 0.6732, 0.0144], ["N", 0.3378, 0.0059, 0.014], ["N", 0.1706, 0.17, 0.0139], ["N", 0.3365, 0.507, 0.0148], ["N", 0.5049, 0.8403, 0.0145], ["N", 0.5037, 0.3394, 0.0144], ["N", 0.6728, 0.6736, 0.0149], ["N", 0.8368, 0.0032, 0.0146], ["N", 0.6719, 0.1696, 0.0133], ["N", 0.8394, 0.5046, 0.0134], ["N", 0.0024, 0.8341, 0.0144], ["N", 0.0075, 0.338, 0.0148], ["Ga", 0.1679, 0.668, 0.0581], ["Ga", 0.3336, 0.0002, 0.0581], ["Ga", 0.1664, 0.167, 0.058], ["Ga", 0.3327, 0.5011, 0.0584], ["Ga", 0.5005, 0.8338, 0.0581], ["Ga", 0.4987, 0.3339, 0.0592], ["Ga", 0.6682, 0.6685, 0.0585], ["Ga", 0.8337, 0.9999, 0.0582], ["Ga", 0.6672, 0.1647, 0.0586], ["Ga", 0.8365, 0.5031, 0.0586], ["Ga", 0.0005, 0.8335, 0.058], ["Ga", 0.0014, 0.3339, 0.0582], ["N", 0.0, 0.5, 0.073], ["N", 0.1667, 0.8333, 0.073], ["N", 0.0, 0.0, 0.073], ["N", 0.1667, 0.3333, 0.073], ["N", 0.3333, 0.6667, 0.073], ["N", 0.3333, 0.1667, 0.073], ["N", 0.5, 0.5, 0.073], ["N", 0.6667, 0.8333, 0.073], ["N", 0.5, 0.0, 0.073], ["N", 0.6667, 0.3333, 0.073], ["N", 0.8333, 0.6667, 0.073], ["N", 0.8333, 0.1667, 0.073], ["Ga", 0.0, 0.5, 0.1171], ["Ga", 0.1667, 0.8333, 0.1171], ["Ga", 0.0, 0.0, 0.1171], ["Ga", 0.1667, 0.3333, 0.1171], ["Ga", 0.3333, 0.6667, 0.1171], ["Ga", 0.3333, 0.1667, 0.1171], ["Ga", 0.5, 0.5, 0.1171], ["Ga", 0.6667, 0.8333, 0.1171], ["Ga", 0.5, 0.0, 0.1171], ["Ga", 0.6667, 0.3333, 0.1171], ["Ga", 0.8333, 0.6667, 0.1171], ["Ga", 0.8333, 0.1667, 0.1171], ["N", 0.1667, 0.6667, 0.1315], ["N", 0.3333, 1.0, 0.1315], ["N", 0.1667, 0.1667, 0.1315], ["N", 0.3333, 0.5, 0.1315], ["N", 0.5, 0.8333, 0.1315], ["N", 0.5, 0.3333, 0.1315], ["N", 0.6667, 0.6667, 0.1315], ["N", 0.8333, 1.0, 0.1315], ["N", 0.6667, 0.1667, 0.1315], ["N", 0.8333, 0.5, 0.1315], ["N", 0.0, 0.8333, 0.1315], ["N", 1.0, 0.3333, 0.1315], ["Ga", 0.1667, 0.6667, 0.1756], ["Ga", 0.3333, 1.0, 0.1756], ["Ga", 0.1667, 0.1667, 0.1756], ["Ga", 0.3333, 0.5, 0.1756], ["Ga", 0.5, 0.8333, 0.1756], ["Ga", 0.5, 0.3333, 0.1756], ["Ga", 0.6667, 0.6667, 0.1756], ["Ga", 0.8333, 1.0, 0.1756], ["Ga", 0.6667, 0.1667, 0.1756], ["Ga", 0.8333, 0.5, 0.1756], ["Ga", 0.0, 0.8333, 0.1756], ["Ga", 1.0, 0.3333, 0.1756], ["N", 0.0, 0.5, 0.1901], ["N", 0.1667, 0.8333, 0.1901], ["N", 0.0, 0.0, 0.1901], ["N", 0.1667, 0.3333, 0.1901], ["N", 0.3333, 0.6667, 0.1901], ["N", 0.3333, 0.1667, 0.1901], ["N", 0.5, 0.5, 0.1901], ["N", 0.6667, 0.8333, 0.1901], ["N", 0.5, 0.0, 0.1901], ["N", 0.6667, 0.3333, 0.1901], ["N", 0.8333, 0.6667, 0.1901], ["N", 0.8333, 0.1667, 0.1901], ["Ga", 0.0, 0.5, 0.2342], ["Ga", 0.1667, 0.8333, 0.2342], ["Ga", 0.0, 0.0, 0.2342], ["Ga", 0.1667, 0.3333, 0.2342], ["Ga", 0.3333, 0.6667, 0.2342], ["Ga", 0.3333, 0.1667, 0.2342], ["Ga", 0.5, 0.5, 0.2342], ["Ga", 0.6667, 0.8333, 0.2342], ["Ga", 0.5, 0.0, 0.2342], ["Ga", 0.6667, 0.3333, 0.2342], ["Ga", 0.8333, 0.6667, 0.2342], ["Ga", 0.8333, 0.1667, 0.2342], ["N", 0.1667, 0.6667, 0.2486], ["N", 0.3333, 1.0, 0.2486], ["N", 0.1667, 0.1667, 0.2486], ["N", 0.3333, 0.5, 0.2486], ["N", 0.5, 0.8333, 0.2486], ["N", 0.5, 0.3333, 0.2486], ["N", 0.6667, 0.6667, 0.2486], ["N", 0.8333, 1.0, 0.2486], ["N", 0.6667, 0.1667, 0.2486], ["N", 0.8333, 0.5, 0.2486], ["N", 0.0, 0.8333, 0.2486], ["N", 1.0, 0.3333, 0.2486], ["H", 0.3333, 1.0, 0.2716], ["H", 0.1667, 0.1667, 0.2716], ["H", 0.3333, 0.5, 0.2716], ["H", 0.5, 0.8333, 0.2716], ["H", 0.6667, 0.6667, 0.2716], ["H", 0.6667, 0.1667, 0.2716], ["H", 0.8333, 0.5, 0.2716], ["H", 0.0, 0.8333, 0.2716], ["H", 1.0, 0.3333, 0.2716], ["O", 0.3048, 0.7877, 0.7885], ["O", 0.0495, 0.932, 0.8559], ["Sc", 0.1211, 0.1288, 0.8774], ["Sc", 0.5107, 0.1781, 0.6956], ["O", 0.9631, 0.1243, 0.8456], ["Sc", 0.4968, 0.3632, 0.8658], ["O", 0.6898, 0.9986, 0.9039], ["O", 0.8287, 0.8294, 0.9106], ["O", 0.0812, 0.6067, 0.7321], ["O", 0.5869, 0.1053, 0.7289], ["O", 0.5343, 0.2356, 0.8343], ["Sc", 0.3228, 0.323, 0.7013], ["O", 0.555, 0.4667, 0.9075], ["O", 0.8163, 0.1357, 0.6747], ["O", 0.2551, 0.2455, 0.7876], ["O", 0.0392, 0.5056, 0.9591], ["O", 0.9873, 0.9785, 0.6757], ["O", 0.6561, 0.6828, 0.728], ["O", 0.6648, 0.8438, 0.9579], ["Sc", 0.9352, 0.9255, 0.8207], ["O", 0.323, 0.9718, 0.8429], ["O", 0.2768, 0.2154, 0.8452], ["O", 0.2034, 0.3482, 0.9578], ["O", 0.1549, 0.2996, 0.6745], ["O", 0.2742, 0.9159, 0.7273], ["Sc", 0.8179, 0.8121, 0.7], ["O", 0.1487, 0.1451, 0.7239], ["Sc", 0.6611, 0.6561, 0.9289], ["Sc", 0.5139, 0.0826, 0.8592], ["Sc", 0.4562, 0.7371, 0.8035], ["O", 0.3426, 0.8668, 0.9058], ["O", 0.7063, 0.5027, 0.8469], ["O", 0.9898, 0.1575, 0.9062], ["Sc", 0.8457, 0.1725, 0.8789], ["Zr", 0.8493, 0.1725, 0.8118], ["O", 0.3738, 0.4854, 0.7289], ["O", 0.4512, 0.4985, 0.8423], ["O", 0.4408, 0.1051, 0.7783], ["Sc", 0.6157, 0.2754, 0.7587], ["Sc", 0.511, 0.8528, 0.9324], ["O", 0.2943, 0.5487, 0.7959], ["O", 0.1728, 0.9983, 0.9067], ["Zr", 0.4299, 0.933, 0.7575], ["Sc", 0.0104, 0.7648, 0.7698], ["O", 0.8944, 0.0347, 0.7863], ["Sc", 0.1528, 0.6001, 0.8109], ["Sc", 0.9859, 0.1602, 0.6986], ["O", 0.8206, 0.6536, 0.6744], ["O", 0.3187, 0.654, 0.6735], ["Sc", 0.7685, 0.4115, 0.8175], ["Zr", 0.2264, 0.7281, 0.7032], ["Sc", 0.2464, 0.3777, 0.8193], ["Zr", 0.3755, 0.362, 0.9345], ["Zr", 0.3568, 0.0365, 0.9285], ["Zr", 0.1598, 0.8465, 0.8709], ["Sc", 0.1464, 0.9731, 0.7044], ["Sc", 0.7302, 0.8487, 0.7637], ["Sc", 0.6338, 0.852, 0.8684], ["O", 0.999, 0.276, 0.7345], ["Sc", 0.4748, 0.6474, 0.6995], ["O", 0.184, 0.5376, 0.9055], ["Sc", 0.0279, 0.5035, 0.8751], ["O", 0.445, 0.7506, 0.8489], ["O", 0.4952, 0.0111, 0.9569], ["O", 0.0455, 0.6988, 0.9045], ["O", 0.499, 0.3176, 0.727], ["O", 0.8023, 0.9686, 0.7238], ["O", 0.9754, 0.8242, 0.7286], ["O", 0.1601, 0.8278, 0.6742], ["O", 0.3616, 0.1926, 0.9578], ["O", 0.9707, 0.5602, 0.79], ["O", 0.5701, 0.6597, 0.7839], ["Sc", 0.6586, 0.6131, 0.8193], ["O", 0.8775, 0.1788, 0.9591], ["O", 0.2852, 0.3425, 0.8947], ["O", 0.9894, 0.9784, 0.9591], ["O", 0.8252, 0.6687, 0.957], ["O", 0.873, 0.3325, 0.8427], ["O", 0.3516, 0.7094, 0.9585], ["O", 0.5143, 0.0203, 0.6723], ["O", 0.9043, 0.3447, 0.9021], ["O", 0.4394, 0.8056, 0.7211], ["O", 0.8448, 0.7584, 0.7894], ["O", 0.6822, 0.0546, 0.846], ["Zr", 0.3075, 0.1081, 0.81], ["O", 0.7356, 0.807, 0.8379], ["Sc", 0.0771, 0.1884, 0.7637], ["Sc", 0.5368, 0.5079, 0.7529], ["O", 0.4714, 0.1699, 0.8957], ["O", 0.6382, 0.4429, 0.7848], ["O", 0.0082, 0.5179, 0.6728], ["O", 0.0399, 0.3196, 0.7935], ["O", 0.3287, 0.1525, 0.6764], ["Sc", 0.8461, 0.0022, 0.9346], ["Sc", 0.9631, 0.4159, 0.7561], ["Sc", 0.989, 0.825, 0.9325], ["O", 0.6474, 0.8169, 0.675], ["O", 0.591, 0.9108, 0.777], ["O", 0.5209, 0.7072, 0.9034], ["O", 0.6791, 0.3378, 0.6728], ["O", 0.7674, 0.2664, 0.7854], ["O", 0.4645, 0.4869, 0.6737], ["Sc", 0.0323, 0.3412, 0.934], ["O", 0.1729, 0.8481, 0.9576], ["Zr", 0.8463, 0.4993, 0.6937], ["O", 0.119, 0.9452, 0.7944], ["Sc", 0.178, 0.6769, 0.9349], ["Sc", 0.3478, 0.5644, 0.8762], ["Sc", 0.6475, 0.99, 0.7], ["O", 0.5069, 0.5265, 0.9607], ["O", 0.171, 0.4771, 0.8484], ["O", 0.0933, 0.6734, 0.8464], ["O", 0.7981, 0.4083, 0.7333]]}, "definitions": "The barrier for holes is the channel's valence edge less the insulator's, and that for electrons is the insulator's conduction edge less the channel's. By our own rule, the glass's valence edge passes over one filled level for every 20 anions, which in oxides usually puts it 0.2 to 0.7 eV under the highest, and with nitrogen can put it further. Its conduction edge passes over up to as many empty levels that are spread over fewer than ten atoms.", "run_times": ["r²SCAN and HSE06 on the channel's crystal (4 atoms): 11 s on 16 vCPUs (Intel Xeon).", "melt, quench and vibrations of the glass with PET-MAD, 6 runs (104 atoms): 4,457 to 4,699 s each on 4 vCPUs (AMD EPYC).", "r²SCAN relaxation of the glass in the DFT code, 6 runs (104 atoms): 127 to 470 s each on 16 vCPUs (AMD EPYC, Intel Xeon).", "levels of the glass in the DFT code, once with HSE06 and twice with dielectric-dependent PBE0, 6 runs (104 atoms): 220 to 714 s each on 16 vCPUs (AMD EPYC, Intel Xeon).", "melt and quench of the insulator on the channel with PET-MAD, 10 runs (281 atoms): 727 to 2,314 s each on 16 vCPUs (AMD EPYC, Intel Xeon).", "r²SCAN relaxation of the stack in the DFT code, 10 runs (371 atoms): 341 to 900 s each on 16 vCPUs (AMD EPYC, Intel Xeon)."]}